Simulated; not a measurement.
{"formula": "Zn4FeSe5", "space_group": "R3m", "property": "band gap", "method": {"name": "HSE06, without phonons or spin–orbit coupling", "program": "dft", "known_error": "In our tests on 44 magnetic insulators of 3d metals, HSE06 missed the measured gap, mostly an edge of absorption, by 0.7 eV on average, and was usually too wide."}, "notes": ["Whether the gap is direct is judged in the zone of the magnetic cell, which is 4 times as large as the crystal's primitive cell and folds its bands.", "HSE06 can open a false gap in a magnetic chalcogenide, pnictide or intermetallic compound of V, Cr, Fe, Co or Ni that is really a metal, or make a real gap far too wide: in one of our tests three times the measured one.", "Excitations within a partly filled d shell can absorb light far below this gap.", "The remaining notes are on the crystal's structure and ground state.", "r²SCAN can choose the wrong magnetic order, or give one to a crystal that really has none."], "caution": "The crystal's structure or ground state is in some doubt; see the notes after the results.", "values": {"band_gap_eV": 2.55, "gap_type": "indirect, but nearly direct", "least_direct_gap_eV": 2.57}, "structure": {"cell": {"a": 4.003, "c": 49.154}, "sites": [["Zn", "3a", 0, 0, 0], ["Zn", "3a", 0, 0, 0.2002], ["Zn", "3a", 0, 0, 0.3999], ["Zn", "3a", 0, 0, 0.6001], ["Fe", "3a", 0, 0, 0.7999], ["Se", "3a", 0, 0, 0.0499], ["Se", "3a", 0, 0, 0.2501], ["Se", "3a", 0, 0, 0.45], ["Se", "3a", 0, 0, 0.65], ["Se", "3a", 0, 0, 0.85]], "relaxed_in": "r²SCAN", "starting_structure": "a calculated one from the Alexandria database"}, "ground_state": {"method": "r²SCAN", "program": "dft", "energy_above_hull_meV_per_atom": 30, "band_gap_eV": 0.74, "magnetic_order": "antiferromagnetic", "kind_of_order_is_decided_in_this_method": false}, "notes_on_the_results": {"notes": ["The remaining notes are on the crystal's structure and ground state.", "The magnetic order is undecided, since the states that were compared may fill their orbitals differently.", "In its magnetic order, a distortion strains the crystal by up to 0.7% and shifts atoms by up to 0.06 Å, which is averaged out in the structure that is given."]}, "run_times": {"this_property": ["HSE06 single point with band energies (40 atoms, 9 k-points, bands at 2 k-points, spin-polarised): 3.0 min on 32 vCPUs (Intel Xeon)."]}}